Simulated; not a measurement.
{"formula": "La3BiSe6", "space_group": "Cmc2_1", "property": "refractive index and optical absorption", "method": {"name": "r²SCAN+rVV10 by independent particles, moved to HSE06's gap, without excitons, local fields, phonons or spin–orbit coupling", "program": "dft", "known_error": "In our tests on 54 crystals with direct gaps over 1.2 eV, it missed the refractive index measured below the gap by 3% on average, while Abbe numbers were about a quarter too high, and absorption near the edge was often only half the measured."}, "notes": ["If p, d or f levels of Bi form a band edge, spin–orbit coupling mixes them, which can brighten a weak or forbidden transition, though not one that parity forbids, and can shrink the spread between polarisations. r²SCAN+rVV10 misplaces the f levels of La, so the transitions from or to them are unreliable.", "The onsets share the error of HSE06's gap. In our tests on 56 compounds of Tl, Pb or Bi, HSE06 without spin–orbit coupling missed the measured gap by 0.5 eV on average, and was usually too wide.", "Coordinates of k are in the reciprocal axes of the conventional cell.", "The remaining notes are on the crystal's structure and ground state.", "Without spin–orbit coupling, the gap in r²SCAN+rVV10 of a compound of Pb, Bi or Po can be far wider than the real one, as it is in PbTe and Bi₂Te₃.", "With spin–orbit coupling a gap in r²SCAN+rVV10 is usually too narrow, so it needn't be nearer the real one than the gap without."], "caution": "Some of these results are doubtful; see the notes after them.", "structure": {"cell": {"a": 11.533, "b": 14.451, "c": 7.329}, "sites": [["La", "4a", 0, 0.0972, 0], ["La", "8b", 0.185, 0.3992, 0.0965], ["Bi", "4a", 0, 0.324, 0.6147], ["Se", "4a", 0, 0.2675, 0.2442], ["Se", "4a", 0, 0.4919, 0.855], ["Se", "8b", 0.1645, 0.0303, 0.2957], ["Se", "8b", 0.1686, 0.2369, 0.8104]], "relaxed_in": "r²SCAN+rVV10", "starting_structure": "a calculated one from the Alexandria database"}, "values": {"refractive_index_at_long_wavelengths": 2.81, "electronic_permittivity": 7.87, "refractive_index_at_589_nm": 3.32, "refractive_index_at_589_nm_by_polarisation": {"along a": 3.02, "along b": 3.46, "along c": 3.46}, "birefringence_at_long_wavelengths": 0.235, "birefringence_at_589_nm": 0.443, "abbe_number": null, "onset_of_direct_absorption_at_1_per_μm_eV": 2.17, "onset_above_band_gap_eV": 0.14, "onset_of_direct_absorption_at_10_per_μm_eV": 2.36, "direct_absorption_at_589_nm_per_μm": 0.15, "efficiency_of_an_ideal_solar_cell_0.5_μm_thick_by_direct_absorption_percent": 18.3}, "ground_state": {"method": "r²SCAN+rVV10", "program": "dft", "energy_above_hull_meV_per_atom": 58, "magnetic_order": "none"}, "notes_on_the_results": {"notes": ["Every transition is moved up by 0.39 eV, which makes the least direct gap 2.04 eV, as in HSE06. That is also its band gap, to within 0.02 eV.", "The transition across r²SCAN+rVV10's least direct gap, at the zone-boundary point k = (0, 1, 0), is forbidden or nearly so: its Kane energy 2|p|²/m is under 0.01 eV. The first transition at that point whose mean Kane energy is 1 eV or more lies 1.27 eV higher.", "Some polarisation reaches 1 per μm at 2.14 eV, and at 2.29 eV all of them do, a spread of 0.15 eV. By axis, it is first reached at 2.27 eV along a, 2.14 eV along b and 2.29 eV along c.", "Up to 9 eV, the mean ε₂, smoothed by 0.1 eV, has peaks of 11 at 4.1 eV and 9.1 at 6.3 eV.", "Light of 589 nm lies above the direct gap, so the index there is the real part of a complex one, which we haven't tested and which can change fast with the wavelength. The mean index rises by 0.3930 from 656 to 486 nm, for an Abbe number of 5.9, which doesn't count, since the crystal absorbs at or near those wavelengths.", "Sunlight (AM1.5G) offers 13.9 mA/cm² above the band gap of 2.03 eV, of which a film 500 nm thick on a mirror, with no reflection at its front, absorbs 11.5. With only the radiative loss of a perfect absorber with that gap, a film's efficiency would be 18.3%.", "Spin–orbit coupling, which is left out, narrows the least direct gap by 0.32 eV, and may move the onsets by as much. The absorption at 589 nm could then be much stronger. A solar cell's efficiency could be far from this one.", "The remaining notes are on the crystal's structure and ground state.", "The ground state's band edges weren't searched for again with spin–orbit coupling, so its gap with that may be too wide."]}, "run_times": {"this_property": ["HSE06 single point with band energies (20 atoms, 16 k-points, bands at 3 k-points): 37 s on 32 vCPUs (AMD EPYC).", "r²SCAN+rVV10 single point with independent-particle optics (20 atoms, 32 k-points, 16-point k-mesh for the optics, 323 bands, k·p interpolation between the k-points): 3.6 min on 4 vCPUs (AMD EPYC).", "r²SCAN+rVV10 single point with independent-particle optics (20 atoms, 32 k-points, 1 k-point for the optics, 110 empty bands): 1.8 min on 4 vCPUs (AMD EPYC).", "Together these used 41 vCPU-minutes."]}}